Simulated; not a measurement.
{"formula": "AgP15", "space_group": "P-1", "property": "point defect", "of": {"defect": "O on P's site", "site": ["P", "2i", 0.3667, 0.5488, 0.6286]}, "method": {"name": "DD-RSH-CAM supercell at one k-point, with the atoms held where r²SCAN+rVV10 left them after a search in PBEsol, and corrected for its size", "program": "VASP 6.6.1, with our DFT code for the band gap and the permittivities, and pydefect 0.10.1 for the correction", "known_error": "Seventeen donors' levels were 0.19 eV from measured ones on average, but the six deeper than 0.1 eV were 0.4 off and the worst 1.7."}, "notes": ["Only the nearest neighbours are listed, so longer bonds may be left out.", "The remaining notes are on the crystal's structure and ground state.", "The gap in r²SCAN+rVV10 is typically 20 to 30% too narrow, by our tests."], "caution": "Some of these results are doubtful; see the notes after them.", "values": {"host_band_gap_eV": 1.67, "stable_charges": [1, -1], "transition_levels": [{"charges": "+1/-1", "above_valence_band_eV": 1.33, "below_conduction_band_eV": 0.34}]}, "structure": {"cell": {"a": 6.986, "b": 8.995, "c": 11.19, "alpha": 100.17, "beta": 99.12, "gamma": 106.04}, "sites": [["Ag", "2i", 0.1678, 0.2754, 0.5006], ["P", "2i", 0.0398, 0.8372, 0.3475], ["P", "2i", 0.0568, 0.4525, 0.2275], ["P", "2i", 0.1099, 0.2362, 0.8538], ["P", "2i", 0.1206, 0.6519, 0.6434], ["P", "2i", 0.1682, 0.8271, 0.0722], ["P", "2i", 0.1813, 0.4949, 0.9027], ["P", "2i", 0.1966, 0.0773, 0.1479], ["P", "2i", 0.2446, 0.6856, 0.3464], ["P", "2i", 0.2684, 0.0797, 0.3506], ["P", "2i", 0.2797, 0.8825, 0.7758], ["P", "2i", 0.3667, 0.5488, 0.6286], ["P", "2i", 0.4111, 0.7758, 0.21], ["P", "2i", 0.459, 0.5674, 0.8262], ["P", "2i", 0.449, 0.9979, 0.651], ["P", "2i", 0.4857, 0.177, 0.095]], "relaxed_in": "r²SCAN+rVV10", "starting_structure": "a calculated one from the Materials Project"}, "ground_state": {"method": "r²SCAN+rVV10", "program": "our DFT code", "energy_above_hull_meV_per_atom": 6, "magnetic_order": "none"}, "notes_on_the_results": {"notes": ["Charges from +1 to −1 were calculated, in a supercell of 64 atoms whose images lie 9.7 Å apart. There, at one k-point, VASP relaxed twelve defect structures with PBEsol, and then, with r²SCAN+rVV10, the best at each charge that the defect held. A relaxation stops, often at its first step in the second functional, once it is predicted to gain under 4 meV more in the first or 8 meV in the second, and that gain is counted. One that runs out of steps may have up to 50 meV left. The size correction (after Kumagai and Oba) uses a static permittivity of 8.7 to 13.1 by axis. Of three sites it is on the one that is lowest at a charge of +1, by 1.46 and 1.53 eV in PBEsol. Its other charges were started only there, and on another site its levels may differ. Of the 15 sites that P has, only three were calculated.", "VASP then ran DD-RSH-CAM on three of the defect's structures and on the perfect cell, with the atoms held. Those are the states that were stable in r²SCAN or might become so, and the hybrid hasn't tested any other charge. The valence-band top is the perfect cell's highest level, moved by r²SCAN's step from its k-point to the true top, and the gap of 1.7 eV is DD-RSH-CAM's by our DFT code. DD-RSH-CAM's share of exact exchange falls from 100% at short range to 10% at long range, which is the inverse of the crystal's electronic permittivity, and is half way between at 0.4 Å.", "As the Fermi level rises through the gap, the defect's charge goes from +1 to −1. (+1/−1) lies 1.33 eV above the valence-band top and 0.34 eV below the conduction-band bottom. It takes more than one electron at once (negative U), and there the charge 0 lies 0.25 eV higher by a hydrogen-like estimate.", "Counting from the valence-band top, the study from r²SCAN+rVV10's energies, in HSE06's gap of 1.6 eV, has (+1/−1) at 1.10 eV. That puts (+1/−1) 0.55 eV below HSE06's conduction-band bottom.", "At a charge of +1, it has 2 P at 1.67 Å, where P had 2 P at 2.17 Å and 1 Ag at 2.50 Å, and lies 0.5 Å off the site. At a charge of −1, it has 1 P at 1.54 Å and 1 Ag at 2.35 Å, where P had 2 P at 2.17 Å and 1 Ag at 2.50 Å, and lies 1.1 Å off the site.", "At a charge of −1, DD-RSH-CAM leaves a force of 1.2 eV/Å, net of any in the perfect cell, on an atom, so that state might gain up to some tenths of an eV by relaxing."]}, "run_times": {"this_property": ["Our DFT code, r²SCAN DFPT permittivity and Born charges with their ground state (32 atoms, 48 k-points, 480-point k-mesh for the field's response in a reduced basis): 11 min on 32 vCPUs (Intel Xeon).", "Our DFT code, RPA@r²SCAN dielectric matrix at one q-point with its ground state (32 atoms, 2 k-points, 2,707 empty bands, 100 eV screening cutoff): 4.5 min on 16 vCPUs (Intel Xeon).", "Our DFT code, DD-RSH-CAM single point (32 atoms, 18 k-points): 2.2 min on 32 vCPUs (AMD EPYC).", "Our DFT code, DD-RSH-CAM's screened stand-in single point with band energies (32 atoms, 18 k-points, bands at 4 k-points): 4.1 min on 32 vCPUs (Intel Xeon).", "Our DFT code, r²SCAN single point (32 atoms, 18 k-points): 18 s on 4 vCPUs (Intel Xeon 6975P-C).", "Our DFT code, r²SCAN single point (32 atoms, 72 k-points): 4 s on one H100 GPU.", "Our DFT code, r²SCAN single point with band energies, 3 runs (32 atoms, 18 k-points): from 4 s (bands at 30 k-points) to 5 s (bands at 82 k-points) on one H100 GPU, summing to 14 s.", "Our DFT code, r²SCAN single point with band energies (32 atoms, 18 k-points, bands at 15 k-points): 47 s on 4 vCPUs (Intel Xeon 6975P-C).", "Our DFT code, r²SCAN single point with band energies, 2 runs (32 atoms): 8 s (18 k-points, bands at 15 k-points) and 19 s (30 k-points, bands at 4 k-points) on 16 vCPUs.", "Our DFT code, HSE06 single point with band energies (32 atoms, 18 k-points, bands at 4 k-points): 8.5 min on 32 vCPUs (Intel Xeon).", "Our DFT code, r²SCAN DFPT Γ-point phonons, permittivity and Born charges with their ground state (32 atoms, 48 k-points, 480-point k-mesh for the field's response in a reduced basis): 62 min on 32 vCPUs (AMD EPYC).", "pydefect, finite-size charge corrections, 13 runs: 2 to 4 s each on 4 vCPUs (Intel Xeon), summing to 39 s.", "Its runs, timed or not, include those on the perfect crystal, and the semilocal search for the defect's structures."]}}